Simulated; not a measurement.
{"formula": "FeNiSi", "space_group": "Pnma", "property": "altermagnetism and spin splitting", "method": {"name": "r²SCAN", "program": "The DFT code and BoltzTraP2 26.3.1", "known_error": "Its classing of a given order agreed with a second analysis for all 137 antiferromagnets in our tests, and r²SCAN overstated the largest splitting by 40% in the one metal that we set against photoemission (Yang et al., arXiv:2405.12575)."}, "notes": ["These values belong to the calculated collinear order, which may well not be the real one, and another order would have others.", "In the calculated order, spins are opposed in all of the Fe–Fe pairs at 2.94 Å and in none at 3.11 Å. The real crystal's pattern can be another.", "A mean splitting is over a k-mesh with points where symmetry allows no splitting, which in our tests made it typically 5% too low, and can hide most of a small one.", "The remaining notes are on the crystal's structure and ground state.", "r²SCAN puts the magnetic metals Cr, Fe and Co too low in energy beside many of their compounds, so one that has been made can seem unstable, most of all where that element is among its competing phases.", "r²SCAN can give a metal moments that are too large, or that the real one lacks, and can choose the wrong order."], "values": {"is_altermagnet": true, "largest_spin_moment_within_a_sphere_μB": 2.32, "wave_type": "d", "mean_splitting_in_the_top_1_eV_of_filled_states_eV": 0.054, "mean_splitting_in_the_bottom_1_eV_of_empty_states_eV": 0.079, "largest_splitting_in_those_filled_states_eV": 0.348, "largest_spin_polarisation_of_a_current_percent": 12, "is_clearly_below_other_sorts_of_order": false, "best_other_order_less_best_altermagnet_meV_per_magnetic_atom": -2.6}, "structure": {"cell": {"a": 5.581, "b": 3.563, "c": 6.871}, "sites": [["Fe", "4c", 0.0391, 0.25, 0.1825], ["Ni", "4c", 0.1448, 0.25, 0.5587], ["Si", "4c", 0.2448, 0.25, 0.8759]], "relaxed_in": "r²SCAN", "starting_structure": "a calculated one from the Materials Project"}, "ground_state": {"method": "r²SCAN", "program": "dft", "energy_above_hull_meV_per_atom": 32, "magnetic_order": "antiferromagnetic"}, "notes_on_the_results": {"notes": ["It is an altermagnet, of d-wave type. No translation or inversion takes one spin's atoms to the other's, but a twofold screw rotation does. So the two spins' bands are split, with a sign that changes across two surfaces through Γ. Of the orders that were searched, the best that isn't an altermagnet lies 18 meV per Fe higher. An order that alternates from cell to cell is no altermagnet. For each of the 7 distinct ways to double the cell, the one that is most like this order was also run, with no atom moved from this order's own relaxed structure. The lowest of those, which alternates across the (100) planes, lies within 4 meV per Fe of it, which is too close to rank. The energy that is given for the best other order counts the lowest of the doubled cells too.", "The splittings leave out spin–orbit coupling, and are between each band and the same band of the other spin at its k-point. The largest splitting found in the top 1 eV of the filled states is 0.35 eV, between −0.01 and +0.34 eV from the Fermi level, at a point near k = (0.19, 0.42, 0.21). Bands are paired in order of energy, which understates a splitting where they cross. By BoltzTraP2, at 300 K and with one relaxation time for both spins, a current is polarised by up to 12%, one way along [3 0 2] and the other way along [3 0 −2]. Here k is in the reciprocal axes of the conventional cell.", "The remaining notes are on the crystal's structure and ground state.", "Against the structure on which the magnetic orders were first compared, the lowest one's relaxation shifts atoms by up to 0.05 Å."]}, "run_times": {"this_property": ["BoltzTraP2, band interpolation and Boltzmann transport for one spin (12 atoms, 7 bands, 399 irreducible k-points): 3 s on 16 vCPUs (AMD EPYC).", "r²SCAN single point, 6 runs (spin-polarised): from 4.9 min to 8.9 min (both of those: 24 atoms, 192 k-points) on 4 vCPUs (Intel Xeon), summing to 38 min.", "r²SCAN single point, 2 runs (24 atoms, 192 k-points, spin-polarised): 2.7 to 3.0 min each on 16 vCPUs (Intel Xeon).", "Together these used 4.0 vCPU-hours."]}}